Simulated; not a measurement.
{"formula": "MnAl2Se3S", "space_group": "P1", "property": "surface energy and band edges", "of": {"face": "(1 0 -1)", "terminations": ["Se, with Al at 0.51 Å, Se at 1.06 Å and Al at 1.83 Å beneath it as cut", "S, with Mn at 0.61 Å beneath it as cut"]}, "method": {"name": "r²SCAN on a slab", "program": "dft"}, "notes": ["The cut breaks 2.9 Al–S (2.27 Å) and 2.9 Mn–Se (2.55 Å) bonds per nm², for the two new faces together.", "The slab's two sides differ, so its energy and stress are their means, and any pair of numbers is in the order of the terminations.", "The slab is bare and stoichiometric. A learned potential (PET-OMat) chose its cut.", "The remaining notes are on the crystal's structure and ground state.", "r²SCAN can choose the wrong magnetic order, or give one to a crystal that really has none."], "caution": "Some of these results are doubtful; see the notes after them.", "structure": {"cell": {"a": 5.628, "b": 5.679, "c": 6.631, "alpha": 115.28, "beta": 114.29, "gamma": 90.54}, "sites": [["Mn", "1a", 0, 0, 0], ["Al", "1a", 0.2418, 0.7312, 0.4868], ["Al", "1a", 0.4846, 0.4861, 0.9951], ["Se", "1a", 0.1123, 0.5899, 0.7261], ["Se", "1a", 0.6003, 0.1188, 0.7272], ["Se", "1a", 0.8598, 0.8613, 0.2601], ["S", "1a", 0.3692, 0.389, 0.2463]], "relaxed_in": "r²SCAN", "starting_structure": "a calculated one from the Open Quantum Materials Database", "slab": {"atoms": 70, "thickness_A": 24.8, "surface_cell": {"a": 6.67, "b": 10.49, "gamma": 79.5}}}, "values": {"mean_surface_energy_J_per_m2": null, "ionisation_energy_eV": null, "electron_affinity_eV": null}, "ground_state": {"method": "r²SCAN", "program": "dft", "energy_above_hull_meV_per_atom": 3, "magnetic_order": "antiferromagnetic"}, "notes_on_the_results": {"notes": ["As cut, the slab has an electric field inside, from a polar cut or from charge that passes between its sides, and it wasn't relaxed. Another termination of this face needn't have one. Such a field tilts a slab's levels, and makes its energy depend on its thickness. So its figures are unreliable, and none is given as a value.", "The remaining notes are on the crystal's structure and ground state.", "Without a U, the gap in r²SCAN of a compound with moments on an open d shell can be several times too narrow."], "on_the_method": {"known_error": "None applies, since it gives no value."}}, "run_times": {"this_property": ["The learned potential PET-OMat, first guess at the structure, which DFT may not use (14 atoms): 10 s on 4 vCPUs (AMD EPYC).", "The learned potential PET-OMat, screening and relaxations of candidate slabs, 6 runs (at most 96 atoms): from 65 s (1 face) to 3.5 min (13 faces) on 16 vCPUs, summing to 12 min.", "r²SCAN single point, 34 runs (spin-polarised): from 7 s (14 atoms, 40 k-points) to 8.9 min (70 atoms, 45 k-points, cell with vacuum) on 16 vCPUs, summing to 85 min.", "r²SCAN relaxation in a fixed cell, 2 runs (4 k-points, spin-polarised, cell with vacuum): 77 s (56 atoms, 6 steps) and 3.7 min (84 atoms, 7 steps) on 16 vCPUs.", "r²SCAN single point with band energies (84 atoms, 9 k-points, bands at 14 k-points, spin-polarised, cell with vacuum): 6.3 min on 16 vCPUs (AMD EPYC).", "r²SCAN single point with band energies (14 atoms, 24 k-points, bands at 1 k-point, spin-polarised): 17 s on 4 vCPUs (AMD EPYC).", "HSE06 single point with band energies (14 atoms, 24 k-points, bands at 5 k-points, spin-polarised): 54 s on 16 vCPUs (AMD EPYC).", "HSE06 single point (56 atoms, 4 k-points, spin-polarised, cell with vacuum): 5.5 min on 16 vCPUs (AMD EPYC).", "Together these used 31 vCPU-hours.", "These runs were for 10 cuts of its faces together."]}}